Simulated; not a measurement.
{"material": "amorphous Hf₆₁Ba₂₇W₁₂ oxide", "family": "optical oxide films and glasses", "design": {"base": "Hf", "second": "W", "second_percent": 12, "third": "Ba", "third_percent": 27, "fourth": null, "fourth_percent": 0}, "nominal_atomic_percent": {"Ba": 9.47, "Hf": 21.4, "O": 64.91, "W": 4.21}, "method": "One cell of this glass, which learned potentials quenched from the melt and DFT then relaxed. One cell's values scatter about the glass's. Springs kept the hot anions from pairing. So fast a quench leaves more disorder than a real glass has, and the composition may really crystallise or unmix. VASP then calculated the cells in r²SCAN+rVV10 at one k-point, without spin. A cell counts as relaxed if no force is over 0.15 eV/Å. A learned potential proposes how the ions follow a strain or a field, and directions in which it slides are pinned. That can leave one cell's modulus a fifth too high. The moduli are Voigt's averages, an upper bound. Neighbours are counted within 1.32 times the cation's usual distance to its three nearest anions, and their means are over the cations. The mean bond length averages each kind of bond's median. The formation energy is from the elements' crystals and molecules, whose runs had their own cutoff and k-meshes, with no correction. The electrons' responses are plain r²SCAN's. The spectrum is of independent electrons on a finer mesh, with the empty bands raised by HSE06's shift. Tauc's line is fitted where α is 30,000 to 200,000 per cm, and no gap is given where it ends well below the cells' lowest transitions. The index is at 633 nm, from ε∞ in a finite field, with that spectrum's dispersion.", "check_against_measurements": {"summary": "Against measurements on dense films and bulk glasses of oxides and oxynitrides, this method's mean error, and its root-mean-square error in a change, were: density 1% low and 5% (45 cases); Young's modulus 18% low and 21% (29 cases); index 1% high and 3% (34 cases); dielectric constant κ 3% low and 37% (76 cases); Tauc gap 13% low and 23% (31 cases, and 1 with no value). Over amorphous materials of all sorts, they were 1% high and 2% for 50 bond lengths, and 1% high and 13% for 53 coordination numbers. No formation energy or thermal conductivity was compared.", "properties": {"density": {"bar": "met", "least_change_taken_as_resolved": "12%"}, "Young's modulus": {"bar": "missed, with an error in a change of 21% (23% among films), against a bar of 11% and 64% for predicting no change", "least_change_taken_as_resolved": "26%"}, "refractive index": {"bar": "missed, with an error in a change of 4.1% among films, against a bar of 3.5% and 19% for predicting no change", "least_change_taken_as_resolved": "7%"}, "dielectric constant κ": {"bar": "missed, with an error in a change of 37% (45% among films), against a bar of 15% and 90% for predicting no change", "least_change_taken_as_resolved": "57%"}, "Tauc gap": {"bar": "missed, with an error in a change of 23%, against a bar of 9% and 39% for predicting no change", "least_change_taken_as_resolved": "26%"}, "mean bond length": {"bar": "missed, with an error in a change of 2.7% among films, against a bar of 2% and 22% for predicting no change", "least_change_taken_as_resolved": "4%"}, "mean coordination number": {"bar": "missed, with an error in a change of 13% (15% among films), against a bar of 10% and 69% for predicting no change", "least_change_taken_as_resolved": "17%"}}}, "atoms_in_the_cell": {"Ba": 9, "Hf": 21, "O": 63, "W": 4}, "density_g_per_cm3": 7.345, "youngs_modulus_gpa": 81.312, "mean_coordination": 6.324, "mean_bond_length_angstrom": 2.299, "formation_energy_ev_per_atom": -3.406, "static_dielectric_constant": 14.202, "refractive_index": 1.934, "tauc_gap_ev": 4.474, "bulk_modulus_gpa": 67.961, "shear_modulus_gpa": 31.259, "electronic_dielectric_constant": 3.626, "hse06_gap_between_levels_at_gamma_ev": 4.102, "failures": [], "structure_from_the_learned_potential": {"cubic_cell_side_angstrom": 11.545, "positions_angstrom": {"Ba": [[5.131, 11.43, 8.475], [2.726, 4.408, 7.176], [2.441, 4.627, 11.286], [10.725, 2.018, 5.846], [3.621, 7.933, 5.703], [9.204, 7.885, 9.86], [3.1, 8.853, 1.665], [5.552, 1.78, 1.758], [8.109, 4.531, 3.258]], "Hf": [[5.459, 3.461, 5.5], [0.5, 9.953, 4.765], [0.054, 5.768, 4.809], [6.229, 10.187, 4.746], [4.506, 5.372, 3.131], [2.25, 2.889, 3.409], [4.053, 7.44, 9.507], [8.456, 3.864, 11.264], [6.58, 8.073, 7.783], [1.338, 9.799, 10.055], [0.698, 7.495, 7.511], [5.916, 5.065, 8.701], [8.986, 11.138, 3.734], [10.307, 2.246, 1.808], [3.003, 0.339, 4.958], [9.279, 8.143, 5.205], [6.303, 6.527, 0.23], [10.092, 0.76, 10.044], [8.805, 5.153, 6.485], [8.677, 10.644, 7.166], [10.527, 10.157, 0.968]], "O": [[8.124, 2.712, 1.286], [2.404, 9.969, 4.161], [8.834, 8.584, 7.123], [10.548, 6.503, 6.636], [2.869, 2.386, 9.671], [1.535, 6.388, 5.973], [9.855, 3.712, 7.664], [10.187, 4.178, 1.052], [6.274, 8.586, 5.882], [2.862, 8.695, 10.555], [5.838, 10.864, 0.564], [0.616, 2.519, 2.377], [7.448, 3.865, 5.778], [9.609, 0.519, 8.089], [8.599, 6.02, 0.542], [7.049, 8.382, 0.848], [11.136, 7.998, 4.477], [8.562, 10.526, 1.658], [6.345, 7.278, 9.837], [8.772, 2.291, 10.128], [0.328, 6.137, 0.099], [10.828, 10.493, 2.991], [8.346, 6.468, 4.998], [8.116, 9.237, 3.942], [10.153, 4.421, 5.044], [5.366, 3.521, 7.593], [3.609, 2.443, 5.186], [4.678, 10.987, 5.651], [4.384, 6.838, 0.119], [10.015, 10.437, 5.475], [0.721, 5.094, 8.83], [6.663, 4.658, 10.719], [4.593, 5.18, 5.148], [3.401, 6.924, 3.222], [4.116, 5.3, 9.541], [1.286, 4.122, 4.646], [0.877, 9.966, 0.407], [5.483, 9.37, 2.939], [2.486, 7.2, 8.278], [10.503, 0.721, 0.612], [3.328, 4.005, 2.175], [9.822, 4.98, 9.994], [2.763, 11.202, 9.474], [6.13, 5.846, 2.121], [0.713, 2.479, 7.974], [10.923, 6.004, 2.803], [9.507, 1.536, 3.491], [1.009, 0.368, 5.19], [5.159, 6.563, 7.595], [7.691, 6.04, 7.95], [9.776, 10.382, 10.603], [7.259, 10.029, 8.412], [3.145, 1.056, 3.103], [4.824, 8.956, 8.366], [1.029, 9.171, 6.551], [7.633, 11.413, 5.642], [10.226, 8.052, 0.989], [2.837, 0.928, 7.209], [0.438, 0.207, 9.419], [11.368, 2.698, 10.364], [5.787, 3.447, 3.53], [0.086, 8.495, 9.191], [6.889, 11.449, 3.139]], "W": [[1.937, 1.225, 8.723], [10.969, 3.913, 9.086], [10.444, 6.201, 1.103], [6.772, 9.941, 1.718]]}}, "structure_relaxed_by_dft": {"cubic_cell_side_angstrom": 11.5, "positions_angstrom": {"Ba": [[5.131, 11.386, 8.419], [2.739, 4.405, 7.164], [2.415, 4.592, 11.256], [10.665, 2.012, 5.832], [3.596, 7.895, 5.72], [9.127, 7.902, 9.836], [3.059, 8.79, 1.669], [5.499, 1.805, 1.709], [8.084, 4.532, 3.237]], "Hf": [[5.457, 3.425, 5.478], [0.5, 9.917, 4.747], [0.082, 5.744, 4.769], [6.2, 10.136, 4.725], [4.486, 5.336, 3.139], [2.249, 2.85, 3.384], [4.041, 7.412, 9.479], [8.422, 3.862, 11.207], [6.565, 8.025, 7.742], [1.336, 9.764, 10.02], [0.669, 7.447, 7.509], [5.893, 5.031, 8.685], [8.946, 11.102, 3.724], [10.269, 2.242, 1.785], [3.002, 0.331, 4.948], [9.261, 8.104, 5.19], [6.279, 6.494, 0.244], [10.051, 0.762, 10.01], [8.769, 5.132, 6.449], [8.659, 10.599, 7.144], [10.491, 10.115, 0.97]], "O": [[8.115, 2.696, 1.272], [2.414, 9.912, 4.176], [8.796, 8.532, 7.107], [10.487, 6.495, 6.569], [2.861, 2.413, 9.651], [1.527, 6.358, 5.973], [9.818, 3.716, 7.627], [10.152, 4.18, 1.029], [6.241, 8.531, 5.848], [2.872, 8.69, 10.52], [5.824, 10.865, 0.532], [0.631, 2.534, 2.319], [7.449, 3.81, 5.743], [9.599, 0.527, 8.045], [8.537, 5.995, 0.538], [7.017, 8.366, 0.816], [11.115, 7.96, 4.43], [8.529, 10.512, 1.653], [6.309, 7.226, 9.8], [8.716, 2.288, 10.059], [0.345, 6.142, 0.066], [10.788, 10.435, 2.987], [8.282, 6.45, 4.974], [8.076, 9.2, 3.927], [10.122, 4.407, 4.995], [5.353, 3.49, 7.561], [3.613, 2.419, 5.163], [4.666, 10.937, 5.662], [4.352, 6.791, 0.12], [9.975, 10.373, 5.46], [0.704, 5.119, 8.787], [6.607, 4.617, 10.7], [4.595, 5.155, 5.154], [3.309, 6.845, 3.224], [4.082, 5.26, 9.493], [1.309, 4.095, 4.627], [0.88, 9.927, 0.413], [5.454, 9.342, 2.912], [2.479, 7.19, 8.247], [10.489, 0.706, 0.608], [3.347, 3.95, 2.154], [9.781, 4.973, 9.958], [2.778, 11.201, 9.493], [6.103, 5.862, 2.141], [0.686, 2.488, 7.978], [10.931, 5.994, 2.763], [9.498, 1.528, 3.476], [1.001, 0.387, 5.135], [5.129, 6.527, 7.574], [7.657, 6.001, 7.922], [9.715, 10.349, 10.562], [7.255, 9.974, 8.405], [3.174, 1.032, 3.08], [4.813, 8.923, 8.328], [0.979, 9.139, 6.553], [7.601, 11.368, 5.628], [10.16, 8.026, 0.965], [2.802, 0.924, 7.179], [0.436, 0.195, 9.389], [11.308, 2.692, 10.361], [5.768, 3.448, 3.504], [0.074, 8.442, 9.193], [6.85, 11.419, 3.128]], "W": [[1.938, 1.224, 8.717], [10.938, 3.897, 9.048], [10.41, 6.173, 1.072], [6.744, 9.926, 1.695]]}}, "run_times": ["melt and quench on the learned potential PET-MAD-S 1.6 (with VASP's single points, to correct its pressure), 6 runs (97 to 102 atoms): 3,975 to 13,395 s each on 4 vCPUs (AMD EPYC, Intel Xeon).", "r²SCAN+rVV10 relaxation in VASP, 6 runs (97 to 102 atoms): 568 to 3,973 s each on 16 vCPUs (AMD EPYC).", "r²SCAN response to a field in VASP, 4 runs (97 to 99 atoms): 1,523 to 4,373 s each on 16 vCPUs (AMD EPYC, Intel Xeon).", "r²SCAN+rVV10 force constants in VASP, 4 runs (97 to 99 atoms): 928 to 1,326 s each on 16 vCPUs (AMD EPYC).", "r²SCAN+rVV10 elastic constants in VASP, 6 runs (97 to 102 atoms): 1,089 to 1,739 s each on 16 vCPUs (AMD EPYC, Intel Xeon).", "HSE06 levels in VASP, 4 runs (97 to 99 atoms): 344 to 431 s each on 16 vCPUs (AMD EPYC, Intel Xeon).", "r²SCAN optical spectrum in VASP, 4 runs (97 to 99 atoms): 562 to 1,301 s each on 16 vCPUs (AMD EPYC, Intel Xeon)."]}